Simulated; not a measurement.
{"material": "A free film of monoclinic (P2₁/c) HfO2 with (001) faces, 6 layers of cations thick, in a 2×1 cell, at its crystal's own lattice, bare, doped with 1 × (1 La for Hf and 1 F for O) in the cell", "series": ["A free film of HfO2, 6 layers of cations thick, with 4 in each, at its crystal's own lattice, doped with 1 × (1 La for Hf and 1 F for O) in the cell. What changes is the phase and its face.", "A free film of monoclinic (P2₁/c) HfO2 with (001) faces, 6 layers of cations thick, in a 2×1 cell, at its crystal's own lattice, bare, doped with 1 × (a dopant's neutral group) in the cell. What changes is the dopant.", "A free film of a compound in the phase monoclinic (P2₁/c) with (001) faces, 6 layers of cations thick, in a 2×1 cell, at its crystal's own lattice, bare, doped with 1 × (1 La for the host's cation and 1 F for O) in the cell. What changes is the compound."], "method": "Plane-wave PAW DFT in VASP 6.6.1, with static nuclei and a 600 eV cutoff, on a neutral periodic film of Hf23LaO47F with 14 Å of vacuum and a dipole correction. It was cut from the crystal's r²SCAN+rVV10 structure (indexed on a cell of 5.087, 5.183 and 5.249 Å at 90.0°, 99.3° and 90.0°), with a face of 10.174 × 5.183 Å at 90.0°. Energies are on a 1×2 k-mesh that is shifted off Γ. Levels are on a 1×2 one with Γ, which can miss a band's edge, and so are HSE06's energies, as differences from r²SCAN+rVV10's. One-shot HSE06 is HSE06's energy and levels on r²SCAN+rVV10's orbitals, without self-consistency. There is no vibrational energy, substrate or electrode. The cell has 24 cation sites, 4 in each layer, so the dopants aren't dilute. At each depth the learned potential PET-MAD, with an electrostatic term of ours, searched their sites and surroundings, from the undoped film's r²SCAN+rVV10 structure. The dopants stay in the named layers of cations, or for an anion beside them, and anything that only balances their charge may lie about a layer further. The middle is only 2 layers under a face's, so it isn't the bulk. It is both central layers, which dopants may share, so the sign of the vacuum's step there can depend on which the search took. r²SCAN+rVV10 relaxed the lowest few, with every atom free and steps from PET-MAD, and the other functionals' values are single points on the lowest that keeps the phase, or failing that the lowest. For the solution energy the undoped film takes up 1 cation of hexagonal La2O3 and 1 HF and gives off 1 cation of monoclinic HfO2 and 0.5 H2O, with molecules as free ones at 0 K. By our own mark, a doped film keeps its phase if the bonds of the half of its cations that lie furthest from the dopants are, as vectors, within 0.16 Å of the undoped film's on average.", "known_errors": ["r²SCAN+rVV10's segregation energies, against 4 estimated from annealed surfaces (Y in ZrO2 and Al2O3, Ca in MgO and Mg in Al2O3): 143% off on average (our mark is 50%), and 3 are too large in size; 4 of 4 have the right sign. This missed our marks. Their trends across dopants, and the solution energies, are unchecked.", "The crystals' ionisation energies in HSE06, one-shot or self-consistent, against 9 from photoemission on oxides and GaN: 7% off on average (our mark is 10%), and 3 are too large in size; the changes between them are 71% off (mark 50%), and 24 of 27 go the right way. This missed our marks.", "A search with twice the effort, from another seed, found a lower form, by over 0.05 eV a cell, in 3 of 35 of the dopants' depths that keep their phase.", "In PBEsol, Quantum ESPRESSO's energies for each area differ from VASP's by 1.1% on average, in 82 of our bare films.", "On average over the 348 of our bare HfO2 films that had both, one-shot HSE06 differs from self-consistent HSE06 by 0.3% in the energy for each area, +0.05 eV (+0.6%) in the ionisation energy and +0.13 eV (+2.5%) in the gap.", "Another code, our DFT code, with its own PAW files, puts the polar, antipolar and tetragonal crystals' r²SCAN+rVV10 energies over the monoclinic's within 2.1 meV per cation of VASP's, and within 3.5%.", "A dopant's own empty level may be further off. One-shot gaps are wider than self-consistent ones by 10% in TiO2, 32% in CeO2, and within 5% of them in our other compounds that had both.", "A doped film often has several nearly tied forms, and which is lowest can change the vacuum's step by 1 eV, or as much as its whole size."], "thickness_at_the_crystal's_density_nm": 1.55, "segregation_energy_eV_per_La": {"about": "The film's energy with the dopants there, over that with them in its middle.", "in the top layer": {"r²SCAN+rVV10": -3.178, "r²SCAN": -3.105, "PBEsol": -2.904, "LDA": -2.994, "one-shot HSE06": -3.033, "methods_agree_on_the_sign": "yes"}, "in the second layer": {"r²SCAN+rVV10": -1.038, "r²SCAN": -1.005, "PBEsol": -1.044, "LDA": -1.113, "one-shot HSE06": -1.025, "methods_agree_on_the_sign": "yes"}}, "about_the_edges": "Against the vacuum beside each face. The film's own edges are its last filled and first empty levels, wherever in the film they lie.", "the_undoped_film's_own_edges_eV": {"r²SCAN+rVV10": {"top": {"ionisation_energy": 7.4, "electron_affinity": 3.22}, "bottom": {"ionisation_energy": 7.4, "electron_affinity": 3.22}, "gap": 4.18}, "one-shot HSE06": {"top": {"ionisation_energy": 8.17, "electron_affinity": 2.78}, "bottom": {"ionisation_energy": 8.17, "electron_affinity": 2.78}, "gap": 5.39}}, "about_the_sites": "Coordinations are Hoppe's effective ones, with their weighted bond lengths, and charges are Bader's.", "with_the_dopants": {"in the top layer": {"search": "PET-MAD relaxed 577 starts, of which 0 left the phase, and r²SCAN+rVV10 relaxed 3. Of PET-MAD's starts, 5 came from the forms that like dopants or hosts take. The others ended +0.05 and +0.19 eV from this one.", "r²SCAN+rVV10_change_in_the_bonds_far_from_them_A": 0.01, "that_change_in_each_layer_from_the_top_A": [0.33, 0.09, 0.03, 0.01, 0.01, 0.01], "solution_energy_eV_per_La": {"r²SCAN+rVV10": -3.016, "r²SCAN": -2.927, "PBEsol": -2.709, "LDA": -3.003, "one-shot HSE06": -2.844, "methods_agree_on_the_sign": "yes"}, "change_from_the_undoped_film_in_the_top's_vacuum_over_the_bottom's_eV": {"PBEsol": -1.0, "LDA": -1.0}, "the_film's_own_edges_eV": {"r²SCAN+rVV10": {"top": {"ionisation_energy": 6.36, "electron_affinity": 2.18}, "bottom": {"ionisation_energy": 7.4, "electron_affinity": 3.21}, "gap": 4.18}, "one-shot HSE06": {"top": {"ionisation_energy": 7.13, "electron_affinity": 1.74}, "bottom": {"ionisation_energy": 8.17, "electron_affinity": 2.78}, "gap": 5.39}}, "r²SCAN+rVV10_sites": [{"what": "La", "depth_under_the_top_layer_A": -0.56, "coordination": 4.0, "bond_A": 2.324, "bader_charge_e": 2.18}, {"what": "F", "depth_under_the_top_layer_A": -0.87, "distances_to_those_before_A": [2.72], "as": "1 F on 2 cations at 2.38 Å, -0.79 e"}]}, "in the second layer": {"search": "PET-MAD relaxed 614 starts, of which 0 left the phase, and r²SCAN+rVV10 relaxed 5. Of PET-MAD's starts, 6 came from the forms that like dopants or hosts take. The others ended +0.18, +0.48, +0.52 and +0.65 eV from this one.", "r²SCAN+rVV10_change_in_the_bonds_far_from_them_A": 0.1, "that_change_in_each_layer_from_the_top_A": [0.64, 0.38, 0.18, 0.09, 0.05, 0.03], "solution_energy_eV_per_La": {"r²SCAN+rVV10": -0.876, "r²SCAN": -0.827, "PBEsol": -0.848, "LDA": -1.122, "one-shot HSE06": -0.835, "methods_agree_on_the_sign": "yes"}, "change_from_the_undoped_film_in_the_top's_vacuum_over_the_bottom's_eV": {"r²SCAN": 1.06, "PBEsol": 0.94, "LDA": 0.93}, "the_film's_own_edges_eV": {"r²SCAN+rVV10": {"top": {"ionisation_energy": 8.35, "electron_affinity": 4.29}, "bottom": {"ionisation_energy": 7.29, "electron_affinity": 3.23}, "gap": 4.06}, "one-shot HSE06": {"top": {"ionisation_energy": 9.11, "electron_affinity": 3.84}, "bottom": {"ionisation_energy": 8.05, "electron_affinity": 2.79}, "gap": 5.27}}, "r²SCAN+rVV10_sites": [{"what": "La", "depth_under_the_top_layer_A": 2.45, "coordination": 7.1, "bond_A": 2.403, "bader_charge_e": 2.16}, {"what": "F", "depth_under_the_top_layer_A": 3.42, "distances_to_those_before_A": [2.33], "as": "1 F on 3 cations at 2.22 Å, -0.79 e"}]}, "in the middle": {"search": "PET-MAD relaxed 577 starts, of which 3 left the phase, and r²SCAN+rVV10 relaxed 3. Of PET-MAD's starts, 5 came from the forms that like dopants or hosts take. The others ended +0.07 and +0.10 eV from this one.", "r²SCAN+rVV10_change_in_the_bonds_far_from_them_A": 0.05, "that_change_in_each_layer_from_the_top_A": [0.08, 0.15, 0.2, 0.1, 0.04, 0.03], "solution_energy_eV_per_La": {"r²SCAN+rVV10": 0.162, "r²SCAN": 0.178, "PBEsol": 0.196, "LDA": -0.009, "one-shot HSE06": 0.19, "methods_agree_on_the_sign": "too close to tell"}, "change_from_the_undoped_film_in_the_top's_vacuum_over_the_bottom's_eV": {"PBEsol": -0.31, "LDA": -0.31}, "the_film's_own_edges_eV": {"r²SCAN+rVV10": {"top": {"ionisation_energy": 7.06, "electron_affinity": 3.14}, "bottom": {"ionisation_energy": 7.41, "electron_affinity": 3.49}, "gap": 3.92}, "one-shot HSE06": {"top": {"ionisation_energy": 7.83, "electron_affinity": 2.69}, "bottom": {"ionisation_energy": 8.18, "electron_affinity": 3.04}, "gap": 5.14}}, "r²SCAN+rVV10_sites": [{"what": "La", "depth_under_the_top_layer_A": 5.48, "coordination": 6.8, "bond_A": 2.346, "bader_charge_e": 2.17}, {"what": "F", "depth_under_the_top_layer_A": 4.61, "distances_to_those_before_A": [2.31], "as": "1 F on 3 cations at 2.22 Å, -0.79 e"}]}}, "r²SCAN+rVV10_structure_with_the_dopants_in_the_top_layer": {"cell_A": [[10.174, 0.0, 0.0], [0.0, 5.183, 0.0], [0.0, 0.0, 29.3]], "fractional_positions": {"O": "0.1808 0.5949 0.7617; 0.6883 0.7508 0.7567; 0.9774 0.1539 0.7435; 0.4224 0.7036 0.7032; 0.9182 0.6799 0.6995; 0.7331 0.2656 0.6855; 0.2273 0.2495 0.6810; 0.1788 0.7515 0.6711; 0.6919 0.7743 0.6678; 0.5026 0.3299 0.6532; 0.9928 0.3019 0.6488; 0.4535 0.8250 0.6133; 0.9568 0.8167 0.6115; 0.2739 0.2598 0.5920; 0.7698 0.2536 0.5914; 0.2262 0.7436 0.5826; 0.7261 0.7423 0.5808; 0.5417 0.1799 0.5606; 0.0459 0.1730 0.5600; 0.4956 0.6775 0.5237; 0.9956 0.6732 0.5236; 0.3145 0.2432 0.5022; 0.8143 0.2433 0.5020; 0.2671 0.7565 0.4928; 0.7679 0.7559 0.4921; 0.0868 0.3257 0.4712; 0.5856 0.3250 0.4711; 0.0378 0.8248 0.4342; 0.5378 0.8240 0.4342; 0.3550 0.2597 0.4134; 0.8551 0.2595 0.4132; 0.3096 0.7468 0.4022; 0.8098 0.7470 0.4018; 0.1260 0.1806 0.3828; 0.6259 0.1804 0.3827; 0.0804 0.6780 0.3434; 0.5803 0.6781 0.3434; 0.3889 0.2334 0.3259; 0.8889 0.2334 0.3258; 0.3532 0.7475 0.3087; 0.8534 0.7474 0.3085; 0.1560 0.2984 0.2950; 0.6560 0.2988 0.2948; 0.1237 0.8046 0.2500; 0.6234 0.8049 0.2500; 0.3972 0.2923 0.2384; 0.8974 0.2921 0.2383", "F": "0.5035 0.2419 0.7524", "La": "0.2819 0.9545 0.7416", "Hf": "0.8143 0.9676 0.7226; 0.5889 0.5195 0.7135; 0.0722 0.4502 0.7127; 0.3338 0.5450 0.6409; 0.8385 0.5414 0.6358; 0.1223 0.0393 0.6247; 0.6124 0.0530 0.6240; 0.3772 0.9573 0.5494; 0.8794 0.9567 0.5488; 0.1618 0.4574 0.5353; 0.6611 0.4597 0.5343; 0.4204 0.5430 0.4599; 0.9215 0.5419 0.4597; 0.2036 0.0442 0.4458; 0.7036 0.0439 0.4455; 0.4646 0.9560 0.3699; 0.9648 0.9562 0.3698; 0.2443 0.4573 0.3567; 0.7443 0.4573 0.3566; 0.5083 0.5342 0.2777; 0.0084 0.5340 0.2776; 0.2770 0.0460 0.2694; 0.7770 0.0461 0.2693"}}, "run_times": ["a crystal's r²SCAN+rVV10 relaxation in VASP, with steps from PET-MAD (12 atoms): 473 s on 16 vCPUs (AMD EPYC).", "a search of the faces with the learned potential PET-MAD, 4 runs (36 to 72 atoms): 132 to 349 s each on 16 vCPUs (AMD EPYC, Intel Xeon).", "a film's r²SCAN+rVV10 relaxation in VASP, with steps from PET-MAD, 18 runs (36 to 72 atoms): 607 to 2,210 s each on 16 vCPUs (AMD EPYC, Intel Xeon).", "a search of the dopants' sites with the learned potential PET-MAD, 12 runs (72 atoms): 198 to 421 s each on 32 vCPUs (AMD EPYC, Intel Xeon).", "a search of the dopants' sites with the learned potential PET-MAD, 9 runs (72 atoms): 32 to 86 s each on 8 vCPUs (AMD EPYC).", "a film's single points in VASP, in r²SCAN+rVV10, r²SCAN, PBEsol and the LDA, with Bader's charges by critic2, 4 runs (72 atoms): 1,451 to 2,135 s each on 16 vCPUs (AMD EPYC, Intel Xeon).", "a film's one-shot HSE06 single point in VASP, after one in r²SCAN+rVV10, 4 runs (72 atoms): 907 to 1,531 s each on 16 vCPUs (AMD EPYC, Intel Xeon).", "a crystal's single points in VASP, in r²SCAN+rVV10, r²SCAN, PBEsol and the LDA, with Bader's charges by critic2, 2 runs (5 to 24 atoms): 186 to 471 s each on 8 vCPUs (AMD EPYC).", "a crystal's one-shot HSE06 single point in VASP, after one in r²SCAN+rVV10 (24 atoms): 163 s on 16 vCPUs (AMD EPYC).", "a crystal's r²SCAN+rVV10 relaxation in VASP, with steps from PET-MAD (5 atoms): 461 s on 8 vCPUs (AMD EPYC).", "a crystal's one-shot HSE06 single point in VASP, after one in r²SCAN+rVV10, 2 runs (5 to 12 atoms): 135 to 155 s each on 8 vCPUs (AMD EPYC).", "a crystal's single points in VASP, in r²SCAN+rVV10, r²SCAN, PBEsol and the LDA, with Bader's charges by critic2 (12 atoms): 176 s on 16 vCPUs (AMD EPYC).", "a molecule's r²SCAN+rVV10 relaxation in VASP, and its single points in the other functionals, 2 runs (2 to 3 atoms): 457 to 496 s each on 16 vCPUs (AMD EPYC)."]}